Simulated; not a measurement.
{"formula": "C20H14N2O8", "space_group": "P-1", "property": "point defect", "of": {"defect": "C vacancy", "site": ["C", "2i", 0.0966, 0.9774, 0.4589]}, "method": {"name": "HSE06 supercell at one k-point, with the atoms held where r²SCAN+rVV10 left them after a search in PBEsol, and corrected for its size", "program": "VASP 6.6.1, with our DFT code for the band gap and the permittivities, and pydefect 0.10.1 for the correction"}, "notes": ["VASP then ran HSE06 on one of the defect's structures and on the perfect cell, with the atoms held. Those are the states that were stable in r²SCAN or might become so, and the hybrid hasn't tested any other charge. The valence-band top is the perfect cell's highest level, moved by r²SCAN's step from its k-point to the true top, and the gap of 2.3 eV is HSE06's by our DFT code.", "Only the nearest neighbours are listed, so longer bonds may be left out."], "caution": "Some of these results are doubtful; see the notes after them.", "values": {"host_band_gap_eV": 2.29, "stable_charges": [0], "further_charges_may_be_stable": true, "transition_levels": []}, "structure": {"cell": {"a": 3.629, "b": 10.012, "c": 12.196, "alpha": 67.95, "beta": 83.53, "gamma": 84.18}, "sites": [["C", "2i", 0.034, 0.2123, 0.2861], ["C", "2i", 0.0462, 0.659, 0.321], ["C", "2i", 0.0966, 0.9774, 0.4589], ["C", "2i", 0.1134, 0.7295, 0.1888], ["C", "2i", 0.1142, 0.29, 0.1677], ["C", "2i", 0.1684, 0.0673, 0.3347], ["C", "2i", 0.2879, 0.5373, 0.3171], ["C", "2i", 0.3677, 0.6018, 0.1907], ["C", "2i", 0.3788, 0.0071, 0.2588], ["C", "2i", 0.4502, 0.0898, 0.1403], ["H", "2i", 0.015, 0.4016, 0.1253], ["H", "2i", 0.1345, 0.7344, 0.6615], ["H", "2i", 0.2092, 0.8664, 0.4832], ["H", "2i", 0.2754, 0.3869, 0.4774], ["H", "2i", 0.3796, 0.2961, 0.0092], ["H", "2i", 0.3846, 0.9501, 0.9219], ["H", "2i", 0.4926, 0.8962, 0.2929], ["O", "2i", 0.005, 0.8409, 0.1117], ["O", "2i", 0.1418, 0.3043, 0.6015], ["O", "2i", 0.4095, 0.4147, 0.3936], ["O", "2i", 0.4344, 0.4323, 0.8861], ["N", "2i", 0.3186, 0.2281, 0.0985]], "relaxed_in": "r²SCAN+rVV10", "starting_structure": "a measured one from the Crystallography Open Database"}, "ground_state": {"method": "r²SCAN+rVV10", "program": "our DFT code", "energy_above_hull_meV_per_atom": 295, "magnetic_order": "none"}, "notes_on_the_results": {"notes": ["Charges from +2 to −2 were calculated, in a supercell of 132 atoms whose images lie 10.9 Å apart. There, at one mean-value k-point, away from Γ, VASP relaxed nine defect structures with PBEsol, and then, with r²SCAN+rVV10, the best at each charge that the defect held. A relaxation stops, often at its first step in the second functional, once it is predicted to gain under 4 meV more in the first or 8 meV in the second, and that gain is counted. One that runs out of steps may have up to 50 meV left. The size correction (after Kumagai and Oba) uses a static permittivity of 3.3 to 8.5 by axis. Of two sites it is on the one that is lowest at a charge of 0, by 0.03 eV in PBEsol. Its other charges were started only there, and on another site its levels may differ. Of the ten sites that C has, only three were calculated.", "The defect seems to be neutral at every Fermi level, with no level found in the gap. No positive state was found to be stable in the gap. No negative state was found to be stable in the gap.", "Counting from the valence-band top, the study from r²SCAN+rVV10's energies, in the same gap, has no level in the gap.", "At a charge of 0, one H atom nearby moves 1.8 Å, into the empty site, and then has 1 C at 1.10 Å, while one other H atom moves 1.3 Å, and 3 atoms have between them formed 1 C–H bond of 1.10 Å and 1 C–C bond of 1.52 Å.", "It didn't settle on every site, so a lower one may have been missed.", "The study in r²SCAN has these doubts, which the hybrid hasn't tested. A separate search, for the crystal's doping limits, found this defect lower, with a formation energy at the valence-band top of −0.52 eV at a charge of +2 and −0.83 eV at +1, though perhaps on another site. So a stable charge or a level may be missing or wrong here.", "The remaining notes are on the crystal's structure and ground state.", "Its volume ends 6% smaller than in the measured structure from which it began. The calculation leaves out thermal and zero-point expansion.", "In our tests on crystals of molecules, so narrow a gap in r²SCAN+rVV10 was typically 25 to 40% narrower than HSE06's, which may itself be too narrow."], "on_the_method": {"known_error": "This sort of defect wasn't checked systematically, but donors' levels deeper than 0.1 eV were 0.3 eV from measured ones on average, and anion vacancies' 0.5 eV."}}, "run_times": {"this_property": ["Our DFT code, r²SCAN single point, 2 runs (44 atoms): 5 s (32 k-points) and 15 s (108 k-points) on 16 vCPUs (AMD EPYC).", "Our DFT code, r²SCAN single point with band energies, 3 runs (44 atoms): from 5 s (48 k-points, bands at 4 k-points) to 20 s (32 k-points, bands at 106 k-points) on 16 vCPUs (AMD EPYC), summing to 37 s.", "Our DFT code, HSE06 single point with band energies (44 atoms, 48 k-points, bands at 2 k-points): 3.6 min on 32 vCPUs (Intel Xeon).", "Our DFT code, r²SCAN DFPT Γ-point phonons, permittivity and Born charges with their ground state (44 atoms, 60 k-points, further k-points of its own for the field's response): 96 s on 16 vCPUs (AMD EPYC).", "pydefect, finite-size charge corrections, 6 runs: 2 s each on 4 vCPUs, summing to 12 s.", "Its runs, timed or not, include those on the perfect crystal, and the semilocal search for the defect's structures."]}}